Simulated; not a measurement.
{"formula": "FrFe2F6", "space_group": "I4_1/amd", "property": "magnetic ground state among collinear orders", "method": {"name": "r²SCAN+U (U = 2.5 eV on Fe)", "program": "dft", "known_error": "On oxides and halides with a U in our tests, it told rightly whether a magnet has a net moment or is an antiferromagnet in 158 of 184, missed measured ordered moments by 0.3 μB on average, and gave an order to 10 of 11 that really have none."}, "notes": ["The moments are spins alone, and a site's is that within a sphere whose radius is about 0.4 of its atom's shortest bond.", "A label such as F1 counts that element's sites, in the structure's order.", "The values with spin–orbit coupling rest on a further run, with no atom moved and the spins started along c. All the others leave it out.", "Nearly all the compounds of Fr from which the hull is built are copies of like elements' compounds, so a missing competing phase is likelier than usual.", "With a U, an order of the d orbitals can distort a crystal far more than it really does."], "caution": "Some of these results are doubtful; see the notes after them.", "structure": {"origin_choice": 2, "cell": {"a": 7.43, "c": 10.623}, "sites": [["Fr", "4a", 0, 0.75, 0.125], ["Fe", "8d", 0, 0, 0.5], ["F", "8e", 0, 0.25, 0.1829], ["F", "16g", 0.3095, 0.5595, 0.875]], "relaxed_in": "r²SCAN+U (U = 2.5 eV on Fe)", "starting_structure": "a guess, made by putting other elements into another crystal's structure, with its cell estimated from like compounds, by learned potentials and a fit to DFT's volumes"}, "values": {"magnetic_order": "antiferromagnetic", "kind_of_order_is_decided_in_this_method": true, "net_moment_μB_per_formula_unit": 0.0, "site_moments_μB": {"Fe": [3.82, -3.82], "F1": [0.11, -0.11]}, "with_spin_orbit": {"sizes_of_spin_moments_μB": {"Fe": 3.82}}, "without_it_on_the_same_k_points": {"sizes_of_spin_moments_μB": {"Fe": 3.82}}, "list_of_orders": [{"order": "spins opposed in none of the Fe–Fe pairs at 3.72 Å and all at 3.74 Å", "energy_meV_per_magnetic_atom": -37}, {"order": "the ground state's order (spins opposed in all of the Fe–Fe pairs at 3.72 Å and half at 3.74 Å)", "energy_meV_per_magnetic_atom": -34}, {"order": "spins opposed in half of the Fe–Fe pairs at 3.72 Å and 3/4 at 3.74 Å", "energy_meV_per_magnetic_atom": -24}, {"order": "spins opposed in none of the Fe–Fe pairs at 3.72 Å and half at 3.74 Å", "energy_meV_per_magnetic_atom": -18.5}, {"order": "parallel spins", "energy_meV_per_magnetic_atom": 0}]}, "ground_state": {"method": "r²SCAN+U", "program": "dft", "energy_above_hull_meV_per_atom": 14}, "notes_on_the_results": {"notes": ["By their coarse meshes of k-points, the list's energies can be several meV off.", "The crystal's structure is within 0.1 Å of space group Fd-3m.", "The crystal's relaxation began in space group Fd-3m with 18 atoms in the primitive cell, and didn't keep that symmetry.", "The crystal lies 14 meV per atom above another structure of this formula, one built by analogy with a form of CsFe₂F₆, in space group Pnma.", "Spins are parallel out to 3.72 Å, and opposed in all of the Fe–Fe pairs at 3.74 Å. The spins form alternating (001) layers, 2.7 Å apart. In the usual cubic axes of the undistorted crystal, they are (100) layers.", "This is the lowest state found from nine collinear starts. The list's distances and energies, per Fe, are from rougher runs with fewer k-points, on the structure relaxed from parallel spins. With the two compared states relaxed and with the full k-points, this state lies 38 meV per Fe below parallel spins. The list leaves out further states, from −5.4 up.", "The electrons with a U may settle in several states, and this is the lowest that a search found in this cell. The orbitals with a U have less symmetry than the starting structure, and the atoms were free to follow. A run that starts from free atoms' orbitals, with high parallel spins, ends instead in a metal. Before DFT's relaxation, which may have begun from a structure that a learned potential had relaxed, that lies 46 meV per atom above the lowest state that a search of the orbitals finds.", "The crystal comes out as a metal with its U, which suits insulators: a U favours moments, and an order of charges or orbitals that would open a gap can be missed."]}}